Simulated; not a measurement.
{"formula": "Ag4Zn3Al2", "space_group": "P-1", "property": "optical response and colour of a metal", "method": {"name": "r²SCAN", "program": "dft", "known_error": "In our tests on 21 metals, its reflectance near 633 nm missed the measured one by 4 percentage points in the median, but by 19 to 28 in copper, TiN and AuAl₂, and in an earlier test by 38 in VN."}, "notes": ["The spectrum is that of independent particles, without local fields or spin–orbit coupling. The free electrons' damping isn't calculated, but taken as 0.1 eV. The transitions between bands are smeared by 0.1 eV, and their lifetimes, which would smooth peaks and dips, are left out.", "A reflectance is a flat surface's at normal incidence, and the colour is that of its mirror reflection in daylight. They and ε are means over polarisations. The film is free-standing and has that mean ε, and the sunlight is AM1.5G. The sphere is far smaller than the wavelength, and a value for a range is a mean over photon energy. The dip is the lowest clear local minimum from 390 to 750 nm, and its place is only rough.", "r²SCAN puts the filled d bands of Ag too high, so any transitions from them begin too low, in a true metal by some tenths of an eV.", "The lowest plasmon is taken as the first energy at which ε₁ rises through zero with an ε₂ under 2, or under 5 if that zero is sharp. The strongest peak of energy loss can lie far higher. Over 8 eV ε₁ often grazes zero, so the plasmon can be many eV wide, and another zero could have counted. Its energy hasn't been tested against measurement."], "structure": {"cell": {"a": 4.895, "b": 4.937, "c": 6.978, "alpha": 82.3, "beta": 75.71, "gamma": 59.78}, "sites": [["Ag", "2i", 0.1369, 0.3072, 0.6588], ["Ag", "2i", 0.3396, 0.3295, 0.0039], ["Zn", "1a", 0, 0, 0], ["Zn", "2i", 0.208, 0.0049, 0.3327], ["Al", "2i", 0.4447, 0.6577, 0.6716]], "relaxed_in": "r²SCAN", "starting_structure": "a calculated one from the Alexandria database"}, "values": {"unscreened_plasma_energy_of_free_electrons_eV": 7.0, "least_unscreened_plasma_energy_over_polarisations_eV": 6.42, "polarisation_of_plasmon_and_onset": "in the direction in which the crystal conducts best", "lowest_plasmon_eV": 11.43, "interband_onset_eV": null, "reflectance_percent": {"450 nm": 69, "550 nm": 66, "633 nm": 67, "650 nm": 67}, "permittivity_at_633_nm": {"ε1": -11, "ε2": 28}, "dip_in_reflectance": {"wavelength_nm": 560, "reflectance_percent": 66}, "interband_ε2": {"0.5 eV": 56, "0.75 eV": 42, "1 eV": 32, "1.25 eV": 27, "1.5 eV": 27, "2 eV": 26, "3 eV": 15, "5 eV": 2.7}, "plasmonic_quality_−ε1/ε2_at_633_nm": 0.41, "colour_CIELAB": {"L*": 85, "a*": 1, "b*": -2, "C*": 2}, "sunlight_absorbed_by_an_opaque_piece_percent": 28, "daylight_through_a_10_nm_film_percent": 15, "width_of_hyperbolic_range_eV": 0.0, "absorption_of_a_small_sphere_in_water_um2_per_um3": {"400 to 700 nm": 10, "700 to 1350 nm": 3.9}, "mean_interband_ε2_from_800_to_2500_nm": 35}, "ground_state": {"method": "r²SCAN", "program": "dft", "energy_above_hull_meV_per_atom": 12, "magnetic_order": "none"}, "notes_on_the_results": {"notes": ["The free electrons' plasma energy is 7.00 eV (7.5 at 38° from c, 7.0 at 37° from a and 6.4 at 15° from b). The plasmon is given for light polarised in the direction in which the crystal conducts best. With the transitions between bands, the lowest plasmon lies at 11.43 eV, where that polarisation's ε₁ rises through zero and ε₂, with the free electrons' part, is 1.5.", "For light polarised in the direction in which the crystal conducts best, the ε₂ of the transitions between bands is already over 1 at 0.3 eV, the lowest energy that is looked at, so no onset is given. A clear window, in which it stays under 1 just above the plasmon, is looked for only where the plasmon lies under 5 eV.", "At 633 nm, depending on the polarisation, the reflectance runs from 65 to 69%, a contrast of 4 points.", "The absorption of a small sphere of it in water has no strong, clear peak between 0.5 and 5 eV, but rises to 186 μm² per μm³ by 5 eV. The sphere's plasmon needs ε₁ near −3.5 and a small ε₂."]}, "run_times": {"this_property": ["r²SCAN single point with independent-particle optics (9 atoms, 486 k-points, 43 empty bands): 20 min on 16 vCPUs (AMD EPYC)."]}}